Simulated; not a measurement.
{"formula": "TiTeSe", "space_group": "P3m1", "property": "relaxed structure and formation energy", "method": {"name": "r²SCAN+rVV10", "program": "dft", "known_error": "On layered crystals in our tests, it missed measured formation enthalpies by 0.08 eV per atom and volumes by 1.9% on average. Its competing phases and elements may have used one too. Put on one zero, their energies agreed within 0.13 meV per atom in nine of ten, but about one magnetic run in fifty ended in another state."}, "notes": ["A learned potential took the relaxation's first steps, and DFT finished it. No distortion of lower symmetry was looked for, except any that an order of spins or orbitals brings, so the crystal may be unstable against one.", "The values with spin–orbit coupling rest on a further run, with no atom moved. All the others leave it out.", "The hull is built from a list of measured and predicted phases of these elements, in the same method. Most of those were relaxed by a learned potential and then loosely by DFT, which in a few left the potential's cell as it was.", "In our tests the cohesive energies of 22 transition metals missed by 0.4 eV per atom on average, and a compound carries its elements' errors in proportion.", "The states at the Fermi level are averaged over about 0.1 eV.", "The formation energy is relative to ω-Ti (lower in r²SCAN+rVV10 than its usual form), trigonal Te and trigonal Se.", "Our list of phases has no other structure of this formula, so none was compared.", "The relaxed crystal is itself among the listed phases, one from the Materials Project."], "structure": {"cell": {"a": 3.654, "c": 6.431}, "sites": [["Ti", "1a", 0, 0, 0], ["Te", "1b", "1/3", "2/3", 0.2827], ["Se", "1c", "2/3", "1/3", 0.7821]], "relaxed_in": "r²SCAN+rVV10", "before_relaxation": {"source": "a calculated one from the Materials Project", "space_group": "P3m1", "cell": {"a": 3.685, "c": 6.635}, "sites": [["Ti", "1a", 0, 0, 0], ["Te", "1b", "1/3", "2/3", 0.273], ["Se", "1c", "2/3", "1/3", 0.7909]]}}, "values": {"formation_energy_eV_per_atom": -1.076, "energy_above_hull_meV_per_atom": 0, "cohesive_energy_eV_per_atom": 4.45, "band_gap_eV": 0.0, "states_at_fermi_level_per_eV_per_atom": 0.34, "unenhanced_sommerfeld_coefficient_mJ_per_K2_per_mol_of_atoms": 0.79, "density_g_per_cm3": 5.68, "volume_Å3_per_atom": 24.79, "magnetic_order": "none", "formation_energy_with_spin_orbit_eV_per_atom": -1.075, "band_gap_with_spin_orbit_eV": 0.0, "states_at_fermi_level_with_spin_orbit_per_eV_per_atom": 0.35, "dimensions_of_bonding": 2, "is_polar": true, "nearest_neighbours_Å": {"Ti–Se": 2.53, "Ti–Te": 2.78}, "neighbours": {"Ti": "3 Se at 2.53 Å and 3 Te at 2.78 Å [TiSe₃Te₃ octahedron, angles 82 to 93°]", "Te": "3 Ti at 2.78 Å", "Se": "3 Ti at 2.53 Å"}, "shortest_distances_of_other_pairs_Å": {"Ti–Ti": 3.65}, "lowest_mixture_of_other_formulas": [{"formula": "Ti3Te4Se2", "space_group": "P3m1", "share_of_atoms": 0.75, "formation_energy_eV_per_atom": -0.99, "structure_is_by_analogy": true}, {"formula": "TiSe2", "space_group": "P-3m1", "share_of_atoms": 0.25, "formation_energy_eV_per_atom": -1.304, "structure_is_from": "the Materials Project"}], "energy_above_that_mixture_meV_per_atom": -8}, "measured": ["Measured on TiSeTe (CdI2 type, P-3m1): density 5.79 g/cm³ (X-ray diffraction)."], "notes_on_the_results": {"notes": ["Through its 3 Te and 3 Se, Ti shares edges with 6 Ti.", "The strongest bonds, judged by their lengths, form layers, and the shortest contact between those is Te–Se at 3.84 Å.", "No lower state came from starting with parallel spins. The first, coarse run had moments, which died in the relaxation."]}, "run_times": {"relaxation_and_ground_state": ["r²SCAN+rVV10 single point, 4 runs (3 atoms): from 6 s (450 k-points, light settings) to 9 s (450 k-points, spin-polarised, light settings) on 4 vCPUs (AMD EPYC), summing to 32 s.", "r²SCAN+rVV10 relaxation, 3 runs (3 atoms): from 11 s (576 k-points, spin-polarised, 7 steps) to 14 s (3,564 k-points, 4 steps) on 16 vCPUs (AMD EPYC), summing to 37 s.", "r²SCAN+rVV10 single point with band energies (3 atoms, 726 k-points, bands at 330 k-points): 16 s on 4 vCPUs (AMD EPYC).", "r²SCAN+rVV10 single point with density of states (3 atoms, 2,187 k-points): 19 s on 4 vCPUs (AMD EPYC).", "r²SCAN+rVV10+SOC single point with density of states (3 atoms, 2,187 k-points): 19 s on 16 vCPUs (AMD EPYC).", "Together these used 19 vCPU-minutes."]}}